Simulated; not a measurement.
{"material": "amorphous SiO₂/largely crystalline HfO₂ with an oxide layer of Li", "family": "dipole layers between amorphous silica and largely crystalline hafnia", "design": {"dopant": "Li", "codopant": null, "share": 50}, "added_cations_1e14_per_cm2": {"Li": 7.26}, "method": "Learned potentials made this structure. NEP89 quenched the two films, and PET-MAD relaxed them, and then, with every mass set to 25 u, melted the middle of the stack at 5000 K, held it at 3200 K for 4.5 ps, cooled it to 1400 K in 9 ps and then to 100 K, and relaxed it. r²SCAN at 500 eV (PAW, Γ point, dipole correction) then relaxed it for up to 12 steps, towards 0.12 eV/Å. Atoms tagged 0 stayed where the potentials put them, and those tagged 2 moved as one body. The undoped stacks' and crystalline oxides' values were calculated beforehand in the DFT code, with the same PAW files. A threshold shift is the vacuum step of a blank, which is the same stack with a layer of HfO₂, less this stack's.", "check_against_measurements": "This method missed its check: for six elements, differences between mean shifts were 0.32 V off, where 0.25 was allowed and predicting no change gives 0.44. That supports a large change's direction, and not its size. The other quantities are unchecked. No measured shift was compared for Li.", "limits": "There is no silicon channel, gate metal or fixed charge, and the layer was put at the interface by hand. The potentials have no explicit long-range electrostatics. PET-MAD's energies favour large dipoles more than r²SCAN's do, so it probably exaggerates differences between layers. The slab's free faces can set its gap. The melt's height is fixed by an assumed volume for each oxide, which the added thickness mostly repeats.", "note": "This is one small glass. Its step scatters from glass to glass by 0.6 to 1.2 V, depending on the layer, so only the mean of many is a prediction. A state's shares are as the DFT code divides it among the atoms, and another division would give other shares.", "zero_of_the_shifts": "The blank only adds HfO₂ to HfO₂, which should shift nothing, yet its vacuum step lies 0.26 ± 0.05 V from that of the stack with no layer, for an unknown cause. So the zero of these shifts is unsure by about that much, and those from the blank were mostly more negative than the measured ones.", "threshold_shift_of_all_cells_V": {"mean": -0.852, "standard_error": 0.079, "cells": 126, "mean_from_the_stack_with_no_layer": -0.586}, "r2SCAN": {"vacuum_step_hafnia_less_silica_eV": -0.254, "slab_gap_eV": 3.909, "highest_filled_state_shares": {"O": 0.92, "Si": 0.0, "Hf": 0.08, "Li": 0.0}, "lowest_empty_state_shares": {"O": 0.65, "Si": 0.23, "Hf": 0.06, "Li": 0.06}, "threshold_shift_V": -1.27, "largest_force_left_eV_per_angstrom": 0.095, "dopants": {"Li": {"effective_coordination_number": 2.9, "oxygen_bond_angstrom": 1.928, "share_of_its_oxygens_on_Si": 0.86, "share_of_its_oxygens_on_Hf": 0.33}}, "Si_O_Si_bridges": 42, "oxygens_on_one_Si": 12, "O_O_bonds": 0}, "structure_from_the_learned_potentials": {"cell_angstrom": [10.5, 10.5, 27.0], "elements": "O Si Si O O O Si O O O O Si O Si Si O Si Si O O O Si Si O O O O O O O O O Si O O O Si Si O O O Si O O O O Si O Si O Si O O O O Si O O Si Si O O Si Si O O Si O Si O O O Hf O O Hf O O Hf O O O Hf Hf Hf O O Hf O O Hf O O Hf O O O Hf O O O O O O Hf Hf O O O O O O O O O O O Hf Hf O O O O O O Hf Hf O O Hf O O Hf Hf Hf O O O O Hf O Hf Hf Hf Li Li Li Li O O Li Li O Li O Li", "tags": "110111100111101011111011101101111001010000000011000001100111110010010000122122112221122122111222111111122111211212221221112122122211222221111221111111111111", "positions_angstrom": [[2.738, 4.084, 11.378], [1.824, 8.326, 9.383], [0.545, 3.571, 8.757], [0.253, 4.486, 10.088], [0.415, 3.024, 12.221], [8.412, 3.885, 12.197], [5.468, 2.196, 13.471], [4.433, 6.752, 5.171], [5.133, 9.379, 5.666], [7.302, 0.839, 9.36], [4.816, 5.456, 9.411], [9.408, 7.723, 10.501], [8.45, 8.932, 10.021], [8.955, 9.348, 6.807], [5.751, 9.941, 12.078], [5.259, 4.156, 5.226], [9.356, 8.038, 13.413], [8.87, 0.207, 12.2], [5.21, 8.539, 12.732], [6.982, 4.176, 9.992], [1.407, 2.485, 9.655], [8.358, 6.497, 8.061], [3.722, 8.113, 13.437], [1.928, 3.963, 15.776], [5.775, 3.057, 12.082], [4.256, 7.725, 7.608], [8.892, 6.468, 9.58], [9.221, 7.14, 12.004], [6.817, 6.023, 7.984], [5.088, 0.68, 12.905], [5.464, 9.913, 10.489], [9.047, 1.476, 13.122], [5.651, 0.628, 9.385], [9.848, 2.943, 7.783], [9.446, 10.3, 8.021], [3.077, 6.717, 12.794], [4.066, 5.213, 5.605], [1.325, 3.527, 11.018], [5.896, 3.523, 7.637], [5.955, 1.586, 5.711], [10.474, 4.151, 5.494], [6.244, 3.152, 6.091], [1.408, 8.662, 7.844], [2.59, 8.597, 5.603], [10.284, 9.016, 5.882], [8.441, 7.936, 7.381], [6.84, 4.247, 11.685], [9.458, 0.626, 10.712], [6.064, 0.06, 6.325], [7.864, 3.404, 5.904], [1.165, 8.214, 6.311], [2.559, 4.74, 5.157], [1.379, 4.453, 7.66], [4.569, 1.72, 9.749], [4.057, 7.426, 14.877], [1.242, 4.994, 6.108], [0.971, 6.608, 6.14], [2.664, 6.851, 9.368], [9.521, 3.011, 13.091], [8.656, 10.471, 9.456], [7.353, 10.163, 12.25], [6.357, 5.652, 12.127], [9.262, 3.897, 6.569], [3.867, 6.323, 8.398], [2.432, 9.558, 10.145], [5.434, 0.229, 7.825], [4.122, 8.143, 6.01], [0.463, 7.944, 10.229], [6.134, 4.733, 8.698], [9.126, 5.378, 7.211], [7.634, 10.082, 6.168], [3.843, 5.244, 7.204], [3.882, 2.716, 16.364], [5.573, 7.794, 20.026], [5.572, 0.017, 19.833], [0.253, 2.69, 16.28], [9.072, 7.793, 20.025], [7.324, 5.307, 21.788], [0.171, 7.627, 16.392], [9.186, 6.228, 16.135], [9.075, 0.016, 19.833], [0.322, 2.866, 21.838], [9.072, 4.014, 21.414], [9.139, 5.123, 17.772], [7.266, 2.09, 16.25], [3.822, 5.308, 21.788], [9.07, 2.542, 20.025], [2.935, 5.665, 14.669], [3.822, 8.116, 21.84], [7.322, 2.866, 21.843], [9.28, 10.447, 17.664], [0.308, 1.288, 18.177], [8.868, 8.632, 17.0], [9.074, 9.263, 21.416], [0.323, 8.115, 21.839], [0.323, 0.058, 21.79], [0.322, 6.52, 18.189], [2.137, 5.164, 17.682], [4.102, 2.574, 14.238], [4.212, 4.808, 15.801], [7.339, 6.212, 18.186], [6.811, 2.371, 14.33], [0.671, 9.41, 17.177], [0.321, 5.308, 21.788], [2.073, 4.013, 21.414], [7.418, 7.439, 16.12], [3.854, 6.455, 18.145], [5.344, 1.028, 16.108], [7.322, 0.056, 21.79], [0.42, 4.0, 17.809], [9.196, 1.094, 16.057], [9.074, 5.267, 19.83], [3.591, 3.874, 18.019], [2.073, 0.016, 19.833], [5.573, 5.268, 19.832], [5.573, 2.542, 20.027], [7.346, 0.808, 18.002], [5.573, 4.014, 21.415], [7.322, 6.678, 20.314], [1.898, 6.55, 16.104], [0.083, 7.704, 14.367], [5.9, 3.295, 17.101], [2.073, 2.542, 20.025], [6.3, 5.917, 15.923], [3.823, 2.866, 21.841], [3.822, 1.427, 20.316], [5.434, 5.194, 17.573], [7.323, 8.115, 21.842], [2.072, 5.267, 19.832], [2.073, 9.263, 21.415], [3.836, 1.306, 18.204], [3.569, 9.371, 17.381], [0.322, 6.678, 20.314], [5.573, 9.264, 21.416], [0.321, 1.427, 20.315], [2.072, 7.794, 20.023], [3.822, 0.057, 21.791], [2.076, 1.454, 16.14], [8.625, 3.423, 16.949], [2.142, 0.164, 17.708], [2.798, 9.402, 13.391], [7.322, 1.428, 20.316], [3.822, 6.678, 20.314], [5.341, 10.314, 17.67], [4.185, 7.807, 16.706], [4.256, 3.084, 10.869], [3.5, 5.81, 11.233], [3.33, 0.552, 14.117], [6.088, 8.686, 16.871], [7.922, 7.937, 14.157], [1.643, 9.431, 11.952], [6.461, 7.062, 13.176], [9.929, 3.435, 14.562], [9.155, 5.069, 10.867], [9.793, 9.492, 12.741], [2.842, 0.838, 9.649]]}, "structure_after_r2SCAN": {"cell_angstrom": [10.5, 10.5, 27.0], "elements": "O Si Si O O O Si O O O O Si O Si Si O Si Si O O O Si Si O O O O O O O O O Si O O O Si Si O O O Si O O O O Si O Si O Si O O O O Si O O Si Si O O Si Si O O Si O Si O O O Hf O O Hf O O Hf O O O Hf Hf Hf O O Hf O O Hf O O Hf O O O Hf O O O O O O Hf Hf O O O O O O O O O O O Hf Hf O O O O O O Hf Hf O O Hf O O Hf Hf Hf O O O O Hf O Hf Hf Hf Li Li Li Li O O Li Li O Li O Li", "tags": "110111100111101011111011101101111001010000000011000001100111110010010000122122112221122122111222111111122111211212221221112122122211222221111221111111111111", "positions_angstrom": [[2.831, 4.134, 11.303], [1.857, 8.344, 9.369], [0.545, 3.571, 8.757], [0.304, 4.511, 10.085], [0.555, 3.048, 12.212], [8.548, 3.895, 12.102], [5.616, 2.311, 13.444], [4.433, 6.752, 5.171], [5.133, 9.379, 5.666], [7.332, 0.895, 9.31], [4.821, 5.465, 9.41], [9.437, 7.78, 10.467], [8.468, 8.987, 10.028], [8.955, 9.348, 6.807], [5.89, 10.027, 12.08], [5.259, 4.156, 5.226], [9.501, 8.11, 13.358], [9.003, 0.279, 12.163], [5.377, 8.619, 12.727], [7.013, 4.168, 9.942], [1.449, 2.501, 9.63], [8.358, 6.497, 8.061], [3.85, 8.255, 13.358], [1.994, 4.262, 15.672], [5.887, 3.134, 12.032], [4.256, 7.725, 7.608], [8.926, 6.505, 9.573], [9.33, 7.169, 11.977], [6.817, 6.023, 7.984], [5.252, 0.776, 12.914], [5.547, 9.984, 10.5], [9.221, 1.512, 13.123], [5.688, 0.671, 9.371], [9.848, 2.943, 7.783], [9.446, 10.3, 8.021], [3.222, 6.847, 12.723], [4.066, 5.213, 5.605], [1.414, 3.564, 10.979], [5.896, 3.523, 7.637], [5.955, 1.586, 5.711], [10.474, 4.151, 5.494], [6.244, 3.152, 6.091], [1.408, 8.662, 7.844], [2.59, 8.597, 5.603], [10.284, 9.016, 5.882], [8.441, 7.936, 7.381], [6.978, 4.294, 11.619], [9.515, 0.709, 10.654], [6.064, 0.06, 6.325], [7.864, 3.404, 5.904], [1.165, 8.214, 6.311], [2.559, 4.74, 5.157], [1.379, 4.453, 7.66], [4.601, 1.761, 9.721], [4.118, 7.639, 14.831], [1.242, 4.994, 6.108], [0.971, 6.608, 6.14], [2.666, 6.858, 9.359], [9.638, 3.063, 13.05], [8.675, 10.521, 9.447], [7.486, 10.26, 12.223], [6.573, 5.723, 12.072], [9.262, 3.897, 6.569], [3.867, 6.323, 8.398], [2.504, 9.574, 10.1], [5.434, 0.229, 7.825], [4.122, 8.143, 6.01], [0.492, 8.007, 10.21], [6.134, 4.733, 8.698], [9.126, 5.378, 7.211], [7.634, 10.082, 6.168], [3.843, 5.244, 7.204], [4.035, 2.936, 16.288], [5.703, 8.079, 19.958], [5.701, 0.302, 19.765], [0.381, 2.948, 16.236], [9.202, 8.078, 19.957], [7.454, 5.592, 21.719], [0.318, 7.875, 16.329], [9.327, 6.477, 16.085], [9.205, 0.302, 19.765], [0.452, 3.152, 21.769], [9.202, 4.3, 21.346], [9.27, 5.384, 17.716], [7.417, 2.342, 16.206], [3.951, 5.593, 21.72], [9.2, 2.828, 19.957], [3.013, 5.866, 14.629], [3.951, 8.401, 21.772], [7.452, 3.151, 21.775], [9.425, 10.698, 17.604], [0.44, 1.557, 18.111], [9.02, 8.885, 16.943], [9.204, 9.549, 21.348], [0.453, 8.401, 21.771], [0.453, 0.343, 21.722], [0.44, 6.805, 18.128], [2.255, 5.434, 17.644], [4.236, 2.71, 14.17], [4.357, 4.998, 15.66], [7.462, 6.482, 18.093], [6.974, 2.537, 14.264], [0.812, 9.693, 17.047], [0.451, 5.593, 21.72], [2.203, 4.299, 21.346], [7.553, 7.691, 16.099], [3.986, 6.721, 18.066], [5.487, 1.276, 16.052], [7.452, 0.342, 21.722], [0.548, 4.266, 17.763], [9.332, 1.342, 16.008], [9.204, 5.552, 19.762], [3.722, 4.147, 17.907], [2.203, 0.302, 19.765], [5.703, 5.553, 19.763], [5.703, 2.828, 19.959], [7.482, 1.079, 17.938], [5.703, 4.299, 21.346], [7.452, 6.964, 20.246], [2.044, 6.816, 16.098], [0.261, 7.796, 14.274], [6.05, 3.562, 17.022], [2.203, 2.827, 19.957], [6.401, 6.204, 15.814], [3.952, 3.152, 21.772], [3.952, 1.712, 20.248], [5.546, 5.459, 17.471], [7.453, 8.401, 21.773], [2.201, 5.553, 19.763], [2.203, 9.549, 21.347], [3.968, 1.584, 18.131], [3.703, 9.638, 17.357], [0.451, 6.963, 20.245], [5.703, 9.549, 21.348], [0.451, 1.713, 20.246], [2.202, 8.079, 19.955], [3.952, 0.343, 21.723], [2.207, 1.737, 16.091], [8.77, 3.685, 16.885], [2.273, 0.428, 17.647], [2.948, 9.557, 13.246], [7.451, 1.713, 20.248], [3.952, 6.964, 20.245], [5.478, 10.574, 17.619], [4.286, 8.084, 16.641], [4.343, 3.11, 10.871], [3.633, 5.844, 11.212], [3.482, 0.707, 13.999], [6.217, 8.964, 16.792], [8.08, 8.086, 14.114], [1.706, 9.486, 11.9], [6.562, 7.038, 13.288], [10.005, 3.597, 14.491], [9.388, 5.313, 11.096], [9.934, 9.537, 12.623], [2.884, 0.864, 9.609]]}, "run_times": ["melt and quench of 2 cells with the learned potential PET-MAD, 64 runs (156 atoms): 1,979 to 5,468 s each on 4 vCPUs (AMD EPYC, Intel Xeon).", "r²SCAN relaxation, 126 runs (156 atoms): 79 to 797 s each on 16 vCPUs (AMD EPYC, Intel Xeon).", "HSE06 single point, 4 runs (156 atoms): 360 to 636 s each on 16 vCPUs (AMD EPYC, Intel Xeon)."]}